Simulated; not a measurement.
{"formula": "In0.756Ga0.244As", "space_group": "F-43m", "property": "random alloy", "of": {"alloy": "In1-xGaxAs", "x": 0.244}, "method": {"name": "r²SCAN+rVV10 on a special quasirandom cell of 90 atoms, at 0 K and without the entropy of mixing; the gap is HSE06's without spin–orbit coupling, self-consistent on one k-point, plus what a dense mesh adds in the end members, and with degenerate band edges averaged", "program": "The DFT code, and icet 4.0 for the arrangement", "known_error": "In our tests on 14 alloys of tetrahedral semiconductors, the gap (with spin–orbit coupling, where that was calculated) was on average 0.2 eV narrower than the measured one (mostly at low temperature); outside the nitrides the bowing was on average 0.1 eV off, and usually too small; and six alloys' interaction parameters lay on average 0.03 eV from those fitted to phase diagrams, usually above."}, "notes": ["The gap with spin–orbit coupling is HSE06's, less the 0.10 eV that the coupling takes from the end members' gaps in r²SCAN+rVV10, in proportion.", "The distances are means over each shared site's 4 nearest atoms.", "The formation energy is relative to α-Ga, fcc In and grey As.", "Our list of phases has no other structure of this formula, so none was compared."], "values": {"band_gap_eV": 0.59, "band_gap_with_spin_orbit_eV": 0.49, "gap_type": "direct", "valence_top_at": "Γ", "conduction_bottom_at": "Γ", "bowing_at_this_x_eV": 0.49, "end_members_gaps_in_this_structure_eV": {"InAs": 0.43, "GaAs": 1.45}, "mixing_energy_meV_per_atom": 12.3, "interaction_parameter_eV_per_shared_site": 0.133, "formation_energy_eV_per_atom": -0.368, "density_g_per_cm3": 5.57, "volume_Å3_per_atom": 26.66, "volume_above_vegards_law_percent": -0.1, "mean_nearest_neighbour_distances_Å": {"In–As": 2.63, "Ga–As": 2.48}}, "structure": {"cell": {"a": 5.974}, "sites": [[{"In": 0.756, "Ga": 0.244}, "4a", 0, 0, 0], ["As", "4c", 0.25, 0.25, 0.25]], "relaxed_in": "r²SCAN+rVV10", "starting_structure": "one between the relaxed InAs and GaAs, both begun in the structure of InAs, which is a measured one from the Crystallography Open Database"}, "ground_state": {"method": "r²SCAN+rVV10", "program": "dft", "energy_above_hull_meV_per_atom": 12}, "notes_on_the_results": {"notes": ["The structure is the supercell's average, in InAs's symmetry, and the atoms lie up to 0.24 Å from its sites. A learned potential took the relaxation's first steps, and DFT finished it."]}, "run_times": {"this_property": ["The learned potential PET-MAD, first guess at the structure, which DFT may not use, 2 runs (2 atoms): 10 to 12 s each on 4 vCPUs.", "r²SCAN+rVV10 single point, 8 runs (2 atoms): from 2 s (6×6×6 k-mesh, light settings) to 12 s (6×6×6 k-mesh, spin-polarised) on 4 vCPUs, summing to 37 s.", "r²SCAN+rVV10 relaxation, 2 runs (2 atoms, 4 steps): 4 s (7×7×7 k-mesh) and 22 s (12×12×12 k-mesh) on 4 vCPUs.", "r²SCAN+rVV10 relaxation (90 atoms, 2×2×2 k-mesh, 4 steps): 17 min on 16 vCPUs (AMD EPYC).", "r²SCAN+rVV10 single point with band energies, 7 runs (2 atoms): from 1 s (6×6×6 k-mesh, bands at 2 k-points) to 5 s (7×7×7 k-mesh, bands at 8 k-points) on 4 vCPUs, summing to 20 s.", "r²SCAN+rVV10 single point with band energies (90 atoms, 1 k-point, bands at 5 k-points): 11 min on 16 vCPUs (AMD EPYC).", "The learned potential PET-MAD, relaxations of the shaken end members, with the choice of their supercell (90 atoms): 44 s on 4 vCPUs (AMD EPYC).", "HSE06 single point with band energies, 4 runs (2 atoms, bands at 4 k-points): from 11 s to 23 s (both of those: 7×7×7 k-mesh) on 16 vCPUs (AMD EPYC), summing to 71 s.", "icet and the learned potential PET-MAD, search for a special quasirandom structure, and its relaxation to start DFT from (90 atoms): 29 s on 4 vCPUs (Intel Xeon).", "r²SCAN+rVV10+SOC single point with band energies, 2 runs (2 atoms, 45 k-points, bands at 4 k-points): 6 s each on 4 vCPUs (AMD EPYC).", "HSE06 single point with unfolded bands (90 atoms, 1 k-point, bands at 2 k-points): 32 min on 32 vCPUs (AMD EPYC).", "Together these used 25 vCPU-hours.", "Its runs, timed or not, include those on its pure end members."]}}